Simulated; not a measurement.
{"formula": "Ti4SnC2P", "space_group": "P-6m2", "property": "orbital make-up of the electronic states", "method": {"name": "r²SCAN, with Löwdin's projections of the states", "program": "our DFT code", "known_error": "In our tests on 61 crystals, our DFT code and VASP agreed within 0.05 eV on a centre and 1 point on a share nine times in ten, but another choice of orbitals often changes a share by 10 to 60% of itself, and typically moves a centre by 0.1 eV, or by 0.3 for an early metal's d and 0.7 for a metal's p."}, "notes": ["Our DFT code projects the states on free atoms' orbitals, made orthogonal by Löwdin's method, and our own script averages over energy, so counts and shares are approximate.", "A shell's centre is the mean energy of the middle 80% of its filled states, over all its element's atoms, and its marks are the means around their 10% and 90% points. Its count includes its share of the bonds, so a formally empty shell has one too.", "Energies are from the Fermi level, and states are counted down to −17 eV. A shell may have gaps between its marks, so its centre is a mean and needn't be a level. Weight in a distant band can pull a mark far out, and the centre too.", "Densities of states are of both spins, and are converged to about 5%, except beside narrow peaks and in dips. Those at the Fermi level are averaged over about 0.1 eV, so beside a steep edge they take in its tail.", "The rest of the states lies in shells that aren't named, such as most elements' outer s, or in no orbital, as between the atoms. Most metals' empty p shells aren't projected on, so their neighbours' counts and shares take in part of that weight.", "These states are calculated without spin–orbit coupling, which would split Sn 5p."], "structure": {"cell": {"a": 3.178, "c": 12.576}, "sites": [["Ti", "2g", 0, 0, 0.3652], ["Ti", "2h", "1/3", "2/3", 0.1847], ["Sn", "1a", 0, 0, 0], ["C", "2i", "2/3", "1/3", 0.2715], ["P", "1d", "1/3", "2/3", 0.5]], "relaxed_in": "r²SCAN", "starting_structure": "a calculated one from the Open Quantum Materials Database"}, "values": {"filled_shells": {"Ti 3d": {"electrons_per_atom": 2.8, "centre_eV": -2.54, "lower_mark_eV": null, "upper_mark_eV": -0.4}, "Sn 5s": {"electrons_per_atom": 1.5, "centre_eV": -7.66, "lower_mark_eV": -10.5, "upper_mark_eV": -3.2}, "Sn 5p": {"electrons_per_atom": 2.9, "centre_eV": null, "lower_mark_eV": null, "upper_mark_eV": -1.4}, "C 2p": {"electrons_per_atom": 3.4, "centre_eV": -3.39, "lower_mark_eV": -4.9, "upper_mark_eV": -2.4}, "P 3p": {"electrons_per_atom": 3.8, "centre_eV": -3.32, "lower_mark_eV": -5.5, "upper_mark_eV": -0.9}}, "states_at_the_fermi_level_per_eV_per_atom": 0.29, "mean_states_per_eV_per_atom_in_ranges_from_the_fermi_level": {"−1.5 to 0 eV": 0.39, "−0.3 to 0 eV": 0.44, "0 to 0.3 eV": 0.24, "0 to 1.5 eV": 0.52}, "shares_at_the_fermi_level_percent": {"Ti 3d": 85, "P 3p": 6, "Sn 5p": 3, "C 2p": 2, "the rest": 3}, "states_at_the_fermi_level_per_eV_per_atom_of_its_element": {"Ti 3d": 0.49, "Sn 5s": 0.009, "Sn 5p": 0.071, "C 2p": 0.025, "P 3p": 0.15}}, "ground_state": {"method": "r²SCAN", "program": "our DFT code", "energy_above_hull_meV_per_atom": 22, "magnetic_order": "none"}, "notes_on_the_results": {"notes": ["Part of Sn 5p lies far down, among the s bands, which pull its lower mark down to −8.1 eV, and can pull its centre too, which comes out at −3.42 eV, so neither is given as a value.", "Part of Ti 3d lies far down, among the s bands, which pull its lower mark down to −7.0 eV, so that isn't given as a value.", "Within 1.5 eV of the Fermi level the density of states, per eV and atom and averaged over about 0.1 eV, is highest (0.77) at +1.40 eV. Within 1.5 eV of the Fermi level it is lowest (0.19) at −1.25 eV."]}, "run_times": {"this_property": ["Our DFT code, r²SCAN single point with density of states (8 atoms, 507 k-points, 3,456-point k-mesh for the density of states): 48 s on 4 vCPUs (AMD EPYC)."]}}